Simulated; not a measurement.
{"formula": "PrRh3C", "space_group": "Pm-3m", "property": "Seebeck coefficient against doping and temperature", "of": {"carriers": "electrons"}, "method": {"name": "Boltzmann equation at a constant relaxation time, on r²SCAN's bands with spin–orbit coupling", "program": "VASP 6.6.1 and BoltzTraP2 26.3.1", "known_error": "In our tests on six undoped semimetals at 300 K, it had the wrong sign in four, and missed the measured coefficients by 9 to 177 μV/K. In later tests with our DFT code on ScAs and WSi₂, whose bands overlap by over 1 eV, it had the right signs, and missed their small coefficients by up to 7 μV/K. Our only test on a doped crystal whose bands overlap by over 0.1 eV in r²SCAN was Cu₃SbSe₄, which is really a semiconductor, and there it missed measured coefficients by up to 340 μV/K."}, "notes": ["The bands are VASP's, with its own PAW files, since our DFT code can't give spin–orbit coupling with the PAW files that we made to hold 4f in the core. So their gap without the coupling can differ from the ground state's.", "Each mass is that of one parabolic band with as many electrons and the same conductivity or Seebeck coefficient. Those are of the electrons alone, and count the undoped crystal's own among them.", "While one sign of carrier conducts, the coefficient depends on how the relaxation time changes with energy, and not on its length. The second set of values has scattering in proportion to the density of states, which in doped crystals missed measurements by more, nearly always falling short, and sometimes had the wrong sign. Among undoped semimetals it had the measured sign in CoSi, NbP, NbAs, TaAs and ScAs, but on r²SCAN's bands not in Fe₂VAl.", "Doping only moves the Fermi level in the static crystal's bands, which is crude at 10²¹ per cm³. Phonon drag and polarons are left out, and whether the crystal can be so doped or so heated isn't calculated.", "The remaining notes are on the crystal's structure and ground state.", "Pr is calculated as trivalent, with its 4f electrons held in the core, so their moment and levels are left out. Its PAW file is pslibrary's, regenerated with an added f projector that was set by agreement with VASP."], "caution": "Some of these results are doubtful; see the notes after them.", "structure": {"cell": {"a": 4.219}, "sites": [["Pr", "1a", 0, 0, 0], ["Rh", "3c", 0, 0.5, 0.5], ["C", "1b", 0.5, 0.5, 0.5]], "relaxed_in": "r²SCAN", "starting_structure": "a calculated one from the Materials Project"}, "values": {"net_doping_per_cm3": [1e+18, 1e+19, 1e+20, 1e+21], "seebeck_coefficient_microvolt_per_K": {"300 K": [-6, -6, -6, -7], "600 K": [-11, -11, -12, -13], "900 K": [-13, -13, -14, -19]}, "seebeck_coefficient_with_scattering_by_density_of_states_microvolt_per_K": {"300 K": [8, 9, 9, 11], "600 K": [22, 22, 21, 24], "900 K": [31, 31, 31, 36]}, "conductivity_over_relaxation_time_1e18_per_ohm_m_s": {"300 K": [150, 150, 150, 160], "600 K": [150, 150, 150, 160], "900 K": [150, 150, 150, 160]}, "undoped_seebeck_coefficient_microvolt_per_K": {"300 K": -6, "600 K": -11, "900 K": -13}, "undoped_seebeck_coefficient_with_scattering_by_density_of_states_microvolt_per_K": {"300 K": 8, "600 K": 22, "900 K": 31}, "undoped_conductivity_over_relaxation_time_1e18_per_ohm_m_s": {"300 K": 150, "600 K": 150, "900 K": 150}, "undoped_carriers_of_each_sign_per_cm3": {"300 K": 1.4e+21, "600 K": 1.4e+21, "900 K": 1.5e+21}, "fermi_level_above_the_conduction_band_bottom_eV": {"300 K": [0.25, 0.25, 0.26, 0.35], "600 K": [0.25, 0.25, 0.26, 0.34], "900 K": [0.24, 0.24, 0.24, 0.32]}, "conductivity_mass_in_electron_masses": {"300 K": [0.9, 0.9, 0.91, 0.97], "600 K": [0.93, 0.93, 0.94, 1.0], "900 K": [0.99, 0.99, 0.99, 1.1]}, "seebeck_mass_in_electron_masses": {"300 K": [1.5, 1.5, 1.5, 1.5], "600 K": [1.6, 1.6, 1.6, 1.6], "900 K": [1.7, 1.7, 1.7, 1.7]}, "highest_power_factor_over_relaxation_time_1e10_W_per_m_K2_s": {"300 K": 0.71, "600 K": 2.9, "900 K": 5.8}, "doping_at_that_power_factor_per_cm3": {"300 K": 1e+21, "600 K": 1e+21, "900 K": 1e+21}, "seebeck_coefficient_at_that_power_factor_microvolt_per_K": {"300 K": -7, "600 K": -13, "900 K": -19}, "overlap_of_these_bands_eV": 1.57}, "ground_state": {"method": "r²SCAN", "program": "our DFT code", "energy_above_hull_meV_per_atom": 12, "magnetic_order_without_4f_moments": "none"}, "notes_on_the_results": {"notes": ["The undoped crystal's own electrons and holes change the coefficient by 10 μV/K or more up to 10²¹ per cm³ at 300 K, up to 10²¹ at 600 K and up to 10²¹ at 900 K, and the second set's often at heavier doping and lower temperature too. Those values hang on the overlap, and on giving electrons and holes the same relaxation time. r²SCAN can close a real gap. In our DFT code and without spin–orbit coupling, HSE06 gives these bands no gap.", "The bands have an overlap of 1.57 eV, against an overlap of 1.64 eV without spin–orbit coupling. A narrow gap or an overlap can change much with the method, and these results with it. The 4f electrons of Pr are held in the core. That leaves out their moments, which would scatter the carriers, and their levels, which may lie in the gap and trap them.", "Within 0.3 eV of their bottom, the conduction bands have minima at Γ (one valley, shared by 2 bands).", "BoltzTraP2 interpolated the bands from 655 k-points that symmetry leaves distinct, and misses further points in and around the overlap by about 2 meV.", "If the real crystal has a gap, even HSE06 may leave it too narrow or closed, since the structure was relaxed without one, which can move the bonds that set it.", "The undoped values hang on the overlap, and the coefficient above all on the assumption that electrons and holes have the same relaxation time. At 300, 600 and 900 K the two sets disagree even in its sign, so the bands alone don't settle it.", "The highest power factor is sought among the dopings of 10¹⁷ to 10²¹ per cm³ that give the coefficient the carriers' own sign, and leave the Fermi level within 0.5 eV of the overlap. At 300, 600 and 900 K it is still rising at one of those limits. At 300, 600 and 900 K its coefficient is under 100 μV/K in size, so the carriers' own conduction of heat would leave a poor thermoelectric."]}, "run_times": {"this_property": ["VASP, r²SCAN single point, 2 runs (5 atoms): 25 s (54 k-points, light settings) and 69 s (686 k-points) on 4 vCPUs (AMD EPYC).", "VASP, r²SCAN single point with band energies (5 atoms, 686 k-points, bands at 78 k-points): 1.9 min on 4 vCPUs (AMD EPYC).", "VASP, r²SCAN+SOC single point with band energies, 4 runs (5 atoms, 686 k-points): from 4.9 min (bands at 28 k-points) to 19 min (bands at 252 k-points) on 16 vCPUs (AMD EPYC), summing to 53 min.", "BoltzTraP2, band interpolation and Boltzmann transport (5 atoms, 9 bands, 655 irreducible k-points): 38 s on 4 vCPUs (AMD EPYC).", "BoltzTraP2, band interpolation and search for valleys (5 atoms, 9 bands, 655 irreducible k-points): 32 s on 4 vCPUs (AMD EPYC).", "Together these used 14 vCPU-hours."]}}